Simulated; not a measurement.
{"formula": "BaNiO3", "space_group": "P6_3/mmc", "property": "point defect", "of": {"defect": "O vacancy"}, "method": {"name": "DD-RSH-CAM supercell at one k-point, with the atoms held where r²SCAN left them after a search in PBEsol, and corrected for its size", "program": "VASP 6.6.1, with our DFT code for the band gap and the permittivities, and pydefect 0.10.1 for the correction", "known_error": "Seven anion vacancies' levels were 0.2 eV from measured ones on average."}, "notes": ["Charges from +2 to −2 were calculated, in a supercell of 60 atoms whose images lie 9.6 Å apart. There, at one mean-value k-point, away from Γ, VASP relaxed nine defect structures with PBEsol, and then, with r²SCAN, the best at each charge that the defect held. A relaxation stops, often at its first step in the second functional, once it is predicted to gain under 4 meV more in the first or 8 meV in the second, and that gain is counted. One that runs out of steps may have up to 50 meV left. The size correction (after Kumagai and Oba) uses a static permittivity of 12 to 103 by axis.", "VASP then ran DD-RSH-CAM on four of the defect's structures and on the perfect cell, with the atoms held. Those are the states that were stable in r²SCAN or might become so, and the hybrid hasn't tested any other charge. The valence-band top is the perfect cell's highest level, moved by r²SCAN's step from its k-point to the true top, and the gap of 4.3 eV is DD-RSH-CAM's by our DFT code. DD-RSH-CAM's share of exact exchange falls from 100% at short range to 18% at long range, which is the inverse of the crystal's electronic permittivity, and is half way between at 0.3 Å. Where a band edge is made of d levels whose shell isn't full, DD-RSH-CAM's gap can be far too wide: by 1 to 3 eV in the monoxides from MnO to NiO (Liu et al., 2020, J. Phys.: Condens. Matter 32, 015502). In our tests it is 0.7 eV too wide in TiO₂, whose shell is empty, and in LiCoO₂, whose cobalt has no moment, it is 6.5 eV where HSE06 gives 4.2.", "The host's Ni may turn high-spin beside a defect, which wasn't sought, so lower states may have been missed.", "The remaining notes are on the crystal's structure and ground state.", "The gap in r²SCAN is typically 20 to 30% too narrow, by our tests."], "caution": "Some of these results are doubtful; see the notes after them.", "values": {"host_band_gap_eV": 4.32, "stable_charges": null, "transition_levels": [{"charges": "+1/-1", "above_valence_band_eV": null, "below_conduction_band_eV": null}]}, "structure": {"cell": {"a": 5.65, "c": 4.779}, "sites": [["Ba", "2c", "1/3", "2/3", 0.25], ["Ni", "2a", 0, 0, 0], ["O", "6h", 0.8533, 0.7066, 0.25]], "relaxed_in": "r²SCAN", "starting_structure": "a measured one from the Crystallography Open Database"}, "ground_state": {"method": "r²SCAN", "program": "our DFT code", "energy_above_hull_meV_per_atom": 0, "magnetic_order": "none"}, "notes_on_the_results": {"notes": ["As the Fermi level rises through the gap, the defect's charge seems to go from +1 to −1. (+1/−1) isn't settled: at a charge of 0, a further hole may well be held like the one before it, but this method can't show by how much. Whatever that state's energy, the charges +1 and −1 cross 1.92 eV above the valence-band top and 2.40 eV below the conduction-band bottom, so the acceptor level is at least that deep. The charge of +1 may not be stable at all, since the state at a charge of 0 may lie lower.", "Counting from the valence-band top, the study from r²SCAN's energies, in HSE06's gap of 3.3 eV, has (+2/+1) at 1.12 eV; (+1/0) at 1.79 eV; (0/−1) at 2.46 eV. That puts (+2/+1) 2.13 eV, (+1/0) 1.46 eV and (0/−1) 0.79 eV below HSE06's conduction-band bottom.", "At a charge of +1, with one unpaired electron, its 2 nearest Ni (at first 1.87 Å away) move about 0.05 Å outwards. At a charge of −1, with one unpaired electron, its 2 nearest Ni (at first 1.87 Å away) move about 0.05 Å inwards.", "At a charge of −1, DD-RSH-CAM leaves a force of 3.1 eV/Å, net of any in the perfect cell, on an atom, so that state might gain up to some tenths of an eV by relaxing.", "At a charge of +1 and −1 the host's own atoms have taken moments in the hybrid, which the runs without spin lack. That can make it far too stable, so these levels and energies can't be trusted.", "These further numbers aren't settled. By DD-RSH-CAM's own states, at +2, +1, 0 and −1, (0/−1) lies 2.53 eV inside the valence band. A level so far inside a band says little of the defect, since one of its two states is then far from the lowest at its charge."]}, "run_times": {"this_property": ["Our DFT code, r²SCAN DFPT permittivity and Born charges with their ground state (10 atoms, 150 k-points, further k-points of its own for the field's response): 7 s on 16 vCPUs (Intel Xeon).", "Our DFT code, RPA@r²SCAN dielectric matrix at one q-point with its ground state (10 atoms, 2×2×2 k-mesh, 1,186 empty bands, 150 eV screening cutoff): 15 s on 16 vCPUs (AMD EPYC).", "Our DFT code, DD-RSH-CAM single point (10 atoms, 80 k-points): 19 s on 16 vCPUs (AMD EPYC).", "Our DFT code, DD-RSH-CAM's screened stand-in single point with band energies, 2 runs (10 atoms, 80 k-points): 28 s (bands at 1 k-point) and 36 s (bands at 2 k-points) on 16 vCPUs (AMD EPYC).", "Our DFT code, r²SCAN single point (10 atoms, 80 k-points): 6 s on 4 vCPUs (AMD EPYC).", "Our DFT code, HSE06 single point with band energies (10 atoms, 80 k-points, bands at 2 k-points): 32 s on 16 vCPUs (AMD EPYC).", "Our DFT code, r²SCAN single point with band energies (10 atoms, 150 k-points, bands at 4 k-points): 6 s on 4 vCPUs (AMD EPYC).", "Our DFT code, r²SCAN DFPT Γ-point phonons, permittivity and Born charges with their ground state (10 atoms, 150 k-points, further k-points of its own for the field's response): 18 s on 16 vCPUs (AMD EPYC).", "Our DFT code, r²SCAN DFPT Γ-point phonons with their ground state (10 atoms, 576 k-points): 37 s on 16 vCPUs (AMD EPYC).", "pydefect, finite-size charge corrections, 13 runs: 2 to 4 s each on 4 vCPUs, summing to 34 s.", "Its runs, timed or not, include those on the perfect crystal, and the semilocal search for the defect's structures."]}}